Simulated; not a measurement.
{"formula": "Ni3PdTe8", "space_group": "C2/m", "property": "plasma frequency and Fermi velocity", "method": {"name": "r²SCAN+rVV10", "program": "The DFT code and BoltzTraP2 26.3.1", "known_error": "In our tests on 28 metals, its plasma frequencies missed the measured ones by 13% in the median and were mostly too high, most of all in the magnets Fe and FeSn, at 1.7 and 2.6 times the measured."}, "notes": ["BoltzTraP2 interpolated the bands from 1458 irreducible k-points. The sums over the Fermi surface are at 300 K, without spin–orbit coupling. The plasma frequency is Drude's, unscreened. All electrons are taken to have one mean free path λ, which isn't calculated. Correlations that make electrons heavier are left out."], "structure": {"cell": {"a": 13.18, "b": 7.632, "c": 7.312, "beta": 127.26}, "sites": [["Ni", "2a", 0, 0, 0], ["Ni", "4e", 0.25, 0.25, 0], ["Pd", "2b", 0, 0.5, 0], ["Te", "4i", 0.2445, 0, 0.2305], ["Te", "4i", 0.2473, 0, 0.763], ["Te", "8j", 0.0064, 0.2407, 0.7629]], "relaxed_in": "r²SCAN+rVV10", "starting_structure": "a calculated one from the Alexandria database"}, "values": {"plasma_frequency_eV": 4.24, "rms_fermi_velocity_1e5_m_per_s": 5.67, "resistivity_times_mean_free_path_1e-16_ohm_m2": 16.3, "lowest_plasma_frequency_eV": 3.75, "highest_plasma_frequency_eV": 4.47, "resistivity_times_mean_free_path_along_best_axis_1e-16_ohm_m2": 15.0, "resistivity_times_mean_free_path_along_worst_axis_1e-16_ohm_m2": 19.2}, "ground_state": {"method": "r²SCAN+rVV10", "program": "dft", "energy_above_hull_meV_per_atom": 40, "magnetic_order": "none"}, "notes_on_the_results": {"notes": ["The plasma frequency is 4.47 eV at 5° from a, 4.45 along b and 3.75 at 5° from the normal to the ab plane, with a root mean square of 4.24. On their own k-mesh, these sums have 0.52 states per eV and atom at the Fermi level.", "The resistivity times λ is 15.0 × 10⁻¹⁶ Ω m² at 6° from a, 15.3 along b and 19.2 at 6° from the normal to the ab plane, with a harmonic mean of 16.3.", "The remaining notes are on the crystal's structure and ground state.", "The crystal's structure is within 0.1 Å of space group R-3m."]}, "run_times": {"this_property": ["r²SCAN+rVV10 single point with band energies, 8 runs (12 atoms, 150 k-points): from 23 s (bands at 511 k-points) to 44 s (bands at 320 k-points) on 16 vCPUs, summing to 4.3 min.", "BoltzTraP2, band interpolation and Boltzmann transport, 4 runs (12 atoms, 7 bands): from 7 s (76 irreducible k-points) to 14 s (1,458 irreducible k-points) on 4 vCPUs (AMD EPYC), summing to 37 s.", "Together these used 72 vCPU-minutes."]}}